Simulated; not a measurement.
{"material": "amorphous Sc₀.₈Y₀.₂O₁.₅ on monolayer MoS₂", "family": "amorphous insulators on monolayer channels", "design": {"channel": "MoS2", "host": "Sc", "guest": "Y", "share": 0.2, "nitrogen": 0}, "what": "one periodic stack of amorphous Sc₀.₈Y₀.₂O₁.₅ and monolayer MoS₂, with two interfaces", "formula": "Mo12Sc37Y9H8O73S24", "method": "A stack is periodic, with one perfect trigonal prismatic sheet of 12 formula units between the two faces of a film of the insulator. The film was melted and quenched alone by the learned potential PET-MAD, with every mass set to 25 u, and four hydrogens on each face, which extra anions balance (two H₂O in an oxide). Restraints kept it within 21 Å, the anions apart, and each hydrogen on an anion near its face. That potential, with D3's dispersion, laid the sheet on the film and set the stack's height. Then r²SCAN+rVV10 relaxed its atoms for up to about eight steps at Γ, and r²SCAN at one other k-point lined up the sheet and the film's middle by the potentials at their atoms. The insulator's edges are medians over 5 cells of the glass alone, which PET-MAD quenched and r²SCAN relaxed. They are from PBE0 with 1/ε∞ of exact exchange, in one snapshot of PET-MAD's zero-point and 300 K vibrations. The sheet is cut from the 2H crystal, as r²SCAN+rVV10 relaxes that. Its edges are the free sheet's in HSE06, each moved as spin–orbit coupling moves r²SCAN's. The code is our DFT code, but for the crystal, the spin–orbit shifts and the glass's ε∞, which are VASP's. VASP is version 6.6.1, in our patched build r9 for the channel, and our patched build r10 for the permittivity. Stacks and cells of the glass are tested by their structures, with limits of our own, and those that fail are left out of the means. A stack fails if its film flew apart in the melt, if its film is polarised, if it holds a molecule of N₂, or if it partly crystallised. A cell of the glass fails for either of the last two reasons, and also counts as partly crystallised if neighbouring cations' bond-order vectors q₆ overlap by over 0.5 on average. One with a bond between two anions is also run in r²SCAN on 2×2×2 k-points, and fails unless it has a gap of at least 0.5 eV there. Any that fail several tests are counted under only one. The method's own check against measurements was made without these tests. A film counts as polarised if its ions' formal charges, such as −2 for O, add up to a dipole of over 15 e Å, or if its potential varies by over 1 eV with depth. That potential is r²SCAN's at the atoms, less the bulk glass's, averaged over each of six layers 3 Å deep, and without the part that the two surfaces share in the median of this design's films. PET-MAD gives forces in two ways, as the gradient of its energy and by a quicker direct prediction, which needn't agree with it. The glass alone was quenched with the gradient. The stacks, and the glasses in the method's own check against measurements, were quenched with the direct forces.", "check_against_measurements": {"summary": "This method failed its check, against 20 barriers for holes by photoemission on MoS₂ and WS₂ of one or more layers. A change of insulator was 1.31 eV off (root mean square), where 0.5 was allowed and predicting no change gives 1.28. The values were 1.0 eV off, and the worst, one each of TiO₂ and ZnO, 2.5 eV. Three changes of channel on silica were 0.95 eV off, against 0.57. Six conduction edges by internal photoemission were from 0.4 eV too low to 1.4 eV too high. These figures are from before hydrogen was tethered to the anions in the melt. The channel's gap, which the barrier for electrons subtracts, is unchecked, as are the density, the permittivity and the bonds.", "properties": {}}, "caveats": ["A stack has a gap if r²SCAN gives it over 0.3 eV at its one k-point. The others are averaged in, and the mean is unsound if they are the majority.", "By our own rule, a cell is partly crystallised if its cations' strongest Bragg peak is over half a perfect crystal's. Glassy ones have 0.15 to 0.4 of it, and some lie between.", "The hybrid's gaps of these glasses can miss those of real films by about 2 eV either way. Silica's is 9.9 eV against a measured 8.9 (Afanas'ev and Stesmans, 2000).", "The quick quench leaves defects in some films, such as molecules of water, or silicon with under four anions."], "caution": "Some of these results are doubtful; see the notes after them.", "this_stack": {"electron_barrier_ev": 3.611, "hole_barrier_ev": 0.201, "r2scan_gap_at_one_k_point_ev": 1.23}, "mean_of_all_stacks": {"electron_barrier_ev": 3.258, "hole_barrier_ev": 0.554, "percent_with_a_gap": 100.0}, "stacks_in_the_mean": "14 of 16", "partly_crystallised": false, "strongest_bragg_peak_of_the_cations": 0.283, "closest_pair_across_without_hydrogen": {"atoms": "S–O", "angstrom": 2.88}, "hydrogens_on_no_anion": 0, "oxygens_with_two_or_more_hydrogens": 0, "quench_ps": 14.1, "structure_from_learned_potential": {"lattice_angstrom": [[11.0, 0.0, 0.0], [-5.5, 9.526, 0.0], [0.0, 0.0, 22.519]], "sites_fractional": [["Mo", 0.1556, 0.6712, 0.0591], ["S", 0.8215, 0.3396, 0.9902], ["S", 0.819, 0.3387, 0.1292], ["Mo", 0.3219, 0.0054, 0.0605], ["S", 0.986, 0.6727, 0.9913], ["S", 0.9886, 0.671, 0.1267], ["Mo", 0.154, 0.1728, 0.0624], ["S", 0.8201, 0.8382, 0.9914], ["S", 0.8194, 0.8374, 0.1297], ["Mo", 0.3228, 0.5056, 0.0614], ["S", 0.9841, 0.1708, 0.9937], ["S", 0.9838, 0.1714, 0.131], ["Mo", 0.4867, 0.8383, 0.0591], ["S", 0.1552, 0.5012, 0.9927], ["S", 0.1552, 0.5051, 0.1291], ["Mo", 0.489, 0.3388, 0.0618], ["S", 0.155, 0.0078, 0.9929], ["S", 0.1551, 0.0047, 0.1301], ["Mo", 0.6534, 0.6706, 0.0604], ["S", 0.3233, 0.3395, 0.9939], ["S", 0.3224, 0.3396, 0.1313], ["Mo", 0.8176, 0.0037, 0.061], ["S", 0.4873, 0.6705, 0.9911], ["S", 0.4886, 0.6742, 0.1294], ["Mo", 0.6537, 0.1727, 0.0593], ["S", 0.3205, 0.8393, 0.99], ["S", 0.321, 0.8379, 0.1286], ["Mo", 0.8185, 0.504, 0.0598], ["S", 0.4868, 0.1727, 0.9913], ["S", 0.4888, 0.1712, 0.1299], ["Mo", 0.9871, 0.8393, 0.0605], ["S", 0.6524, 0.504, 0.9913], ["S", 0.655, 0.5065, 0.1303], ["Mo", 0.9857, 0.3384, 0.0611], ["S", 0.6541, 0.0052, 0.9903], ["S", 0.6499, 0.0056, 0.1279], ["O", 0.7423, 0.1472, 0.8181], ["O", 0.828, 0.0762, 0.7155], ["O", 0.6302, 0.7454, 0.7514], ["Sc", 0.6245, 0.9894, 0.4847], ["O", 0.1918, 0.3295, 0.6623], ["O", 0.3086, 0.9929, 0.4392], ["O", 0.8508, 0.1061, 0.3525], ["O", 0.7579, 0.2392, 0.649], ["Sc", 0.3707, 0.7171, 0.4277], ["Sc", 0.2273, 0.766, 0.5364], ["O", 0.0941, 0.6174, 0.8786], ["Y", 0.5578, 0.1696, 0.78], ["O", 0.5506, 0.9766, 0.7302], ["O", 0.0821, 0.1992, 0.7744], ["O", 0.0945, 0.9118, 0.8532], ["Sc", 0.6532, 0.9238, 0.3332], ["O", 0.3832, 0.38, 0.3309], ["Sc", 0.119, 0.4621, 0.4832], ["O", 0.3521, 0.101, 0.3016], ["O", 0.5663, 0.4814, 0.688], ["Sc", 0.4813, 0.7355, 0.5793], ["O", 0.72, 0.4195, 0.5682], ["Sc", 0.1658, 0.4048, 0.7491], ["O", 0.876, 0.7828, 0.5947], ["O", 0.0682, 0.8065, 0.5144], ["O", 0.74, 0.9806, 0.2475], ["Sc", 0.858, 0.4966, 0.2879], ["O", 0.4187, 0.289, 0.4787], ["Sc", 0.8927, 0.8072, 0.8098], ["O", 0.4602, 0.8746, 0.628], ["O", 0.5393, 0.0212, 0.3368], ["O", 0.7953, 0.2754, 0.2879], ["O", 0.298, 0.9606, 0.5749], ["O", 0.6548, 0.3011, 0.3847], ["O", 0.1635, 0.1379, 0.3891], ["Sc", 0.3301, 0.3585, 0.4208], ["O", 0.2581, 0.7429, 0.7265], ["Sc", 0.1728, 0.4942, 0.6202], ["O", 0.8192, 0.5985, 0.3565], ["O", 0.9083, 0.8622, 0.726], ["Sc", 0.9699, 0.618, 0.4212], ["O", 0.0449, 0.4575, 0.6958], ["Sc", 0.2226, 0.1884, 0.3062], ["O", 0.2222, 0.1155, 0.7105], ["O", 0.3393, 0.0079, 0.7876], ["Sc", 0.5983, 0.5249, 0.3293], ["O", 0.1185, 0.8515, 0.6607], ["O", 0.7516, 0.3719, 0.752], ["O", 0.6851, 0.7405, 0.3278], ["O", 0.645, 0.411, 0.2729], ["O", 0.8451, 0.5873, 0.6621], ["O", 0.996, 0.3694, 0.8063], ["O", 0.8272, 0.1544, 0.4594], ["Sc", 0.9534, 0.1773, 0.843], ["Y", 0.8081, 0.2718, 0.5504], ["Y", 0.2427, 0.1377, 0.8094], ["Sc", 0.1011, 0.9376, 0.4421], ["O", 0.1437, 0.2155, 0.8804], ["Y", 0.2306, 0.7951, 0.8177], ["O", 0.4935, 0.2013, 0.6818], ["Sc", 0.1184, 0.2132, 0.5572], ["O", 0.3553, 0.5352, 0.7747], ["Sc", 0.6838, 0.9479, 0.7879], ["Y", 0.3437, 0.9628, 0.6783], ["Sc", 0.9074, 0.1779, 0.2706], ["Sc", 0.351, 0.2771, 0.6615], ["O", 0.0565, 0.554, 0.2496], ["O", 0.0217, 0.006, 0.2751], ["O", 0.8977, 0.4258, 0.47], ["Sc", 0.5743, 0.2134, 0.3055], ["Sc", 0.9741, 0.1087, 0.4273], ["Sc", 0.6833, 0.385, 0.6618], ["O", 0.084, 0.8175, 0.3712], ["O", 0.4304, 0.8408, 0.5052], ["O", 0.111, 0.3014, 0.2862], ["Sc", 0.7029, 0.7296, 0.4364], ["O", 0.813, 0.6275, 0.4771], ["Sc", 0.6657, 0.0133, 0.652], ["Sc", 0.864, 0.2786, 0.7289], ["O", 0.4617, 0.8184, 0.8269], ["Y", 0.6459, 0.4036, 0.4687], ["O", 0.8487, 0.9625, 0.8366], ["Sc", 0.4345, 0.7242, 0.7216], ["O", 0.1385, 0.2897, 0.4699], ["O", 0.0349, 0.3438, 0.5626], ["O", 0.321, 0.7479, 0.3456], ["O", 0.7292, 0.0422, 0.564], ["O", 0.6512, 0.7824, 0.514], ["O", 0.2727, 0.5123, 0.4098], ["Y", 0.5473, 0.5166, 0.7836], ["Y", 0.8881, 0.5049, 0.8289], ["Sc", 0.3212, 0.9364, 0.3537], ["O", 0.0762, 0.6182, 0.5942], ["O", 0.9938, 0.0557, 0.6149], ["Sc", 0.8181, 0.9143, 0.5634], ["Y", 0.1814, 0.5185, 0.3192], ["Sc", 0.1011, 0.9413, 0.5888], ["O", 0.6732, 0.8253, 0.633], ["O", 0.0099, 0.6879, 0.7787], ["Sc", 0.7505, 0.715, 0.6755], ["O", 0.2764, 0.1811, 0.5824], ["O", 0.0157, 0.0268, 0.5063], ["Sc", 0.8919, 0.6233, 0.5641], ["Sc", 0.0456, 0.658, 0.6904], ["Sc", 0.3966, 0.1122, 0.5134], ["O", 0.2828, 0.5833, 0.5397], ["O", 0.5571, 0.528, 0.4188], ["O", 0.8994, 0.6952, 0.2515], ["O", 0.3759, 0.6078, 0.6491], ["O", 0.9835, 0.473, 0.3605], ["O", 0.4611, 0.2972, 0.8129], ["O", 0.1647, 0.6621, 0.4555], ["Sc", 0.9065, 0.8076, 0.326], ["Sc", 0.8218, 0.2784, 0.3901], ["O", 0.595, 0.1632, 0.502], ["O", 0.755, 0.609, 0.8319], ["Sc", 0.012, 0.0665, 0.702], ["O", 0.897, 0.8951, 0.408], ["O", 0.5898, 0.846, 0.4145], ["H", 0.9469, 0.7291, 0.2143], ["H", 0.741, 0.9126, 0.221], ["H", 0.0244, 0.9802, 0.2344], ["H", 0.0887, 0.6094, 0.2141], ["H", 0.1777, 0.2392, 0.9203], ["H", 0.4577, 0.7486, 0.8539], ["H", 0.0857, 0.9297, 0.8945], ["H", 0.1219, 0.5669, 0.905]]}, "structure_after_r2scan": {"lattice_angstrom": [[11.0, 0.0, 0.0], [-5.5, 9.526, 0.0], [0.0, 0.0, 22.519]], "sites_fractional": [["Mo", 0.1875, 0.723, 0.0603], ["S", 0.8534, 0.3908, 0.9915], ["S", 0.8499, 0.3909, 0.1309], ["Mo", 0.3525, 0.0563, 0.0615], ["S", 0.0198, 0.7243, 0.9913], ["S", 0.0216, 0.7238, 0.1281], ["Mo", 0.1843, 0.2232, 0.0629], ["S", 0.8522, 0.8905, 0.9917], ["S", 0.8522, 0.8887, 0.1305], ["Mo", 0.3534, 0.556, 0.0619], ["S", 0.0158, 0.2241, 0.9946], ["S", 0.0151, 0.2221, 0.1325], ["Mo", 0.5189, 0.8901, 0.0606], ["S", 0.1873, 0.5545, 0.993], ["S", 0.1885, 0.558, 0.1308], ["Mo", 0.5189, 0.3893, 0.0616], ["S", 0.1867, 0.0588, 0.9931], ["S", 0.186, 0.0562, 0.1314], ["Mo", 0.6859, 0.7226, 0.0611], ["S", 0.351, 0.3885, 0.9928], ["S", 0.3532, 0.3897, 0.1319], ["Mo", 0.8497, 0.0557, 0.062], ["S", 0.519, 0.7223, 0.9917], ["S", 0.5202, 0.7244, 0.1307], ["Mo", 0.6851, 0.2236, 0.0606], ["S", 0.3523, 0.8903, 0.9909], ["S", 0.3527, 0.8893, 0.1305], ["Mo", 0.8516, 0.5569, 0.0606], ["S", 0.5181, 0.223, 0.9915], ["S", 0.5193, 0.2226, 0.131], ["Mo", 0.0195, 0.8909, 0.061], ["S", 0.6842, 0.5556, 0.9916], ["S", 0.6857, 0.5565, 0.1307], ["Mo", 0.0185, 0.3913, 0.0629], ["S", 0.6856, 0.0565, 0.9912], ["S", 0.6829, 0.0575, 0.1301], ["O", 0.733, 0.1322, 0.8202], ["O", 0.8213, 0.0649, 0.7173], ["O", 0.6208, 0.7318, 0.7522], ["Sc", 0.6153, 0.9754, 0.4842], ["O", 0.1833, 0.3148, 0.6618], ["O", 0.298, 0.9776, 0.4399], ["O", 0.8406, 0.0903, 0.3531], ["O", 0.7483, 0.224, 0.649], ["Sc", 0.3624, 0.7004, 0.4277], ["Sc", 0.2184, 0.7523, 0.5354], ["O", 0.082, 0.5974, 0.8813], ["Y", 0.55, 0.1555, 0.7801], ["O", 0.5429, 0.9627, 0.7312], ["O", 0.0776, 0.1877, 0.774], ["O", 0.0831, 0.8981, 0.8544], ["Sc", 0.6423, 0.9082, 0.3337], ["O", 0.376, 0.3619, 0.3305], ["Sc", 0.1096, 0.4462, 0.4825], ["O", 0.342, 0.0838, 0.3008], ["O", 0.5568, 0.4671, 0.6877], ["Sc", 0.473, 0.7215, 0.5788], ["O", 0.7123, 0.4048, 0.5681], ["Sc", 0.1595, 0.3914, 0.747], ["O", 0.8662, 0.7676, 0.5947], ["O", 0.0578, 0.7904, 0.514], ["O", 0.7291, 0.9636, 0.2456], ["Sc", 0.8476, 0.4785, 0.288], ["O", 0.4097, 0.2742, 0.4789], ["Sc", 0.8837, 0.7923, 0.8091], ["O", 0.4514, 0.858, 0.6301], ["O", 0.5326, 0.0096, 0.3386], ["O", 0.7858, 0.2584, 0.2855], ["O", 0.2886, 0.9452, 0.5751], ["O", 0.6487, 0.2913, 0.3832], ["O", 0.1541, 0.1229, 0.3889], ["Sc", 0.3217, 0.3428, 0.4205], ["O", 0.2484, 0.7293, 0.7265], ["Sc", 0.1635, 0.4804, 0.6191], ["O", 0.8098, 0.5842, 0.356], ["O", 0.8987, 0.8474, 0.7256], ["Sc", 0.9603, 0.602, 0.421], ["O", 0.0367, 0.4443, 0.6949], ["Sc", 0.2143, 0.1735, 0.3065], ["O", 0.214, 0.1003, 0.7105], ["O", 0.3308, 0.9927, 0.7892], ["Sc", 0.5905, 0.5109, 0.3291], ["O", 0.1086, 0.8386, 0.6614], ["O", 0.7432, 0.3573, 0.7518], ["O", 0.6768, 0.727, 0.3252], ["O", 0.6375, 0.3966, 0.2714], ["O", 0.8363, 0.5727, 0.6622], ["O", 0.9902, 0.3576, 0.8062], ["O", 0.8189, 0.1396, 0.4601], ["Sc", 0.9439, 0.1628, 0.8402], ["Y", 0.7993, 0.256, 0.55], ["Y", 0.234, 0.1222, 0.8087], ["Sc", 0.091, 0.9226, 0.4424], ["O", 0.1259, 0.1863, 0.8847], ["Y", 0.2209, 0.7797, 0.8172], ["O", 0.4848, 0.187, 0.6829], ["Sc", 0.1114, 0.199, 0.5574], ["O", 0.3461, 0.522, 0.7757], ["Sc", 0.672, 0.9312, 0.7897], ["Y", 0.3344, 0.9498, 0.678], ["Sc", 0.8986, 0.1597, 0.2718], ["Sc", 0.3433, 0.2635, 0.6617], ["O", 0.0493, 0.5429, 0.2469], ["O", 0.0076, 0.9921, 0.275], ["O", 0.8883, 0.4106, 0.4695], ["Sc", 0.5643, 0.1982, 0.3052], ["Sc", 0.9656, 0.0936, 0.4279], ["Sc", 0.6739, 0.3706, 0.6612], ["O", 0.0755, 0.8033, 0.3706], ["O", 0.4214, 0.8264, 0.5048], ["O", 0.1025, 0.2871, 0.2853], ["Sc", 0.6949, 0.7135, 0.4378], ["O", 0.8041, 0.6127, 0.4764], ["Sc", 0.659, 0.9997, 0.6528], ["Sc", 0.8577, 0.2677, 0.7268], ["O", 0.4476, 0.7982, 0.8266], ["Y", 0.6369, 0.388, 0.4687], ["O", 0.8415, 0.9486, 0.8361], ["Sc", 0.4275, 0.7158, 0.7189], ["O", 0.1311, 0.2743, 0.4702], ["O", 0.0263, 0.3289, 0.5622], ["O", 0.313, 0.7334, 0.3452], ["O", 0.7169, 0.026, 0.5642], ["O", 0.6423, 0.7671, 0.5147], ["O", 0.2621, 0.4957, 0.4085], ["Y", 0.5378, 0.5035, 0.783], ["Y", 0.8769, 0.4908, 0.8268], ["Sc", 0.3104, 0.9208, 0.3544], ["O", 0.0691, 0.6056, 0.5942], ["O", 0.9852, 0.0412, 0.615], ["Sc", 0.8096, 0.9006, 0.5639], ["Y", 0.1714, 0.5037, 0.3194], ["Sc", 0.0919, 0.9261, 0.5888], ["O", 0.6651, 0.8128, 0.6339], ["O", 0.0008, 0.6756, 0.7787], ["Sc", 0.7414, 0.7003, 0.6751], ["O", 0.2687, 0.1663, 0.5828], ["O", 0.0063, 0.0114, 0.5063], ["Sc", 0.8838, 0.609, 0.5638], ["Sc", 0.0375, 0.6455, 0.6897], ["Sc", 0.3879, 0.0978, 0.5137], ["O", 0.2737, 0.5693, 0.5387], ["O", 0.5476, 0.5136, 0.4183], ["O", 0.8891, 0.6786, 0.2509], ["O", 0.3669, 0.5921, 0.6487], ["O", 0.9725, 0.4558, 0.3602], ["O", 0.4506, 0.2835, 0.8124], ["O", 0.1554, 0.6463, 0.4544], ["Sc", 0.897, 0.7922, 0.3263], ["Sc", 0.8114, 0.2618, 0.3905], ["O", 0.5867, 0.1494, 0.5006], ["O", 0.7453, 0.5937, 0.8316], ["Sc", 0.0033, 0.0516, 0.702], ["O", 0.8876, 0.8791, 0.4077], ["O", 0.5813, 0.8295, 0.4144], ["H", 0.9368, 0.7128, 0.2134], ["H", 0.7425, 0.8878, 0.2324], ["H", 0.0114, 0.9646, 0.2347], ["H", 0.0869, 0.6346, 0.2295], ["H", 0.1888, 0.2585, 0.9114], ["H", 0.4362, 0.7128, 0.844], ["H", 0.0709, 0.9298, 0.8928], ["H", 0.1098, 0.527, 0.8826]]}, "definitions": "The barrier for holes is the channel's valence edge less the insulator's, and that for electrons is the insulator's conduction edge less the channel's. By our own rule, the glass's valence edge passes over one filled level for every 20 anions, which in oxides usually puts it 0.2 to 0.7 eV under the highest, and with nitrogen can put it further. Its conduction edge passes over up to as many empty levels that are spread over fewer than ten atoms.", "notes_on_the_results": {"caveats": ["The barriers rest on the dipoles of the film's faces, which the potential and the assumed amount of hydrogen set, and the standard errors leave that out. The potential feels no long-range field, and nothing keeps a film unpolarised. So a stack's barriers are for the film's middle, between faces whose own can differ by up to 1 eV in the stacks that count. An insulator that is grown on a sheet may meet it quite differently, and its screening of the sheet's gap isn't included."]}, "run_times": ["r²SCAN and HSE06 on the channel in our DFT code, 2 runs (3 to 12 atoms): 8 to 30 s each on 16 vCPUs (AMD EPYC, Intel Xeon).", "melt and quench of the film with PET-MAD, 16 runs (127 atoms): 1,062 to 2,477 s each on 4 vCPUs (AMD EPYC, Intel Xeon).", "relaxation of the sheet on the film with PET-MAD and D3, 16 runs (163 atoms): 277 to 875 s each on 4 vCPUs (AMD EPYC, Intel Xeon).", "r²SCAN+rVV10 relaxation of the stack in our DFT code, 16 runs (163 atoms): 62 to 233 s each on 16 vCPUs (AMD EPYC, Intel Xeon).", "melt, quench and vibrations of the glass with PET-MAD, on its energy's gradient, 6 runs (100 atoms): 3,482 to 4,461 s each on 4 vCPUs (AMD EPYC).", "r²SCAN relaxation of the glass in our DFT code, 6 runs (100 atoms): 92 to 617 s each on 16 vCPUs (AMD EPYC, Intel Xeon).", "levels of the glass in our DFT code, once with HSE06 and twice with dielectric-dependent PBE0, 6 runs (100 atoms): 216 to 330 s each on 16 vCPUs (AMD EPYC, Intel Xeon)."]}